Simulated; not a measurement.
{"formula": "LuNiSi3", "space_group": "Cmmm", "property": "relaxed structure and ground state", "method": {"name": "PBEsol", "program": "dft", "in_general": "The crystal is relaxed with density functional theory in a plane-wave PAW code, using PBEsol, a GGA functional, with spin. DFT starts from a learned potential's guess (PET-MAD or PET-OMat) where that lies near the starting structure, and from the starting structure too where the guess goes far. A few collinear magnetic orders are tried wherever a moment survives, and the relaxation keeps the starting symmetry unless such an order lowers it. All this is at 0 K, for perfectly ordered crystals, without zero-point energy, spin–orbit coupling, a Hubbard U or long-range dispersion forces."}, "values": {"volume_Å3_per_atom": 15.39, "density_g_per_cm3": 6.86, "formation_energy_eV_per_atom": -0.738, "band_gap_eV": 0.0, "magnetic_order": "none"}, "structure": {"cell": {"a": 3.859, "b": 20.715, "c": 3.851}, "sites": [["Lu", "4i", 0, 0.1695, 0], ["Ni", "4j", 0, 0.3884, 0.5], ["Si", "4i", 0, 0.4434, 0], ["Si", "4j", 0, 0.0567, 0.5], ["Si", "4j", 0, 0.282, 0.5]], "relaxed_in": "PBEsol", "starting_structure": "a calculated one, made by putting other elements into a structure from the Materials Project or the Crystallography Open Database and relaxing it with the learned potential PET-OMat", "before_relaxation": {"space_group": "Cmmm", "cell": {"a": 3.9, "b": 20.85, "c": 3.896}, "sites": [["Lu", "4i", 0, 0.1686, 0], ["Ni", "4j", 0, 0.3879, 0.5], ["Si", "4i", 0, 0.4437, 0], ["Si", "4j", 0, 0.0565, 0.5], ["Si", "4j", 0, 0.2814, 0.5]]}}, "notes_on_the_results": {"notes": ["Relaxed LuNiSi₃: space group Cmmm, 10 atoms in the primitive cell, 15.39 Å³ per atom, 6.86 g/cm³", "Neighbours: Lu has 10 Si (4 at 2.90, 2 at 3.02 and 4 at 3.03 Å) and 4 Ni at 2.98 Å. Ni has 5 Si (1 at 2.20 and 4 at 2.24 Å) and 4 Lu at 2.98 Å. Si1 has 2 Ni at 2.24 Å, 1 Si at 2.35 Å and 2 Lu at 3.03 Å [4 more Si at 2.73 Å]. Si2 has 2 Ni at 2.24 Å, 1 Si at 2.35 Å and 2 Lu at 3.03 Å [4 more Si at 2.73 Å]. Si3 has 1 Ni at 2.20 Å, 2 Si at 2.34 Å and 6 Lu (4 at 2.90 and 2 at 3.02 Å). The shortest Lu–Lu distance is 3.85 Å and Ni–Ni 3.85 Å.", "Formation energy: −0.738 eV per atom, from hcp Lu (space group P6_3/mmc), ferromagnetic fcc Ni (space group Fm-3m) and Si (space group Fd-3m).", "Magnetism: no moments. No lower state came from starting with parallel spins.", "Band gap (PBEsol): none, so it is a metal. The density of states at the Fermi level, averaged over about 0.1 eV, is 0.23 per eV per atom."]}, "run_times": {"this_calculation": ["The learned potential PET-OMat, first guess at the structure, which DFT may not use (10 atoms): 8 s on 4 vCPUs (AMD EPYC).", "PBEsol single point, 5 runs (10 atoms): from 12 s (60 k-points, spin-polarised) to 33 s (640 k-points) on 4 vCPUs (Intel Xeon), summing to 90 s.", "PBEsol relaxation (10 atoms, 240 k-points, 5 steps): 30 s on 4 vCPUs (Intel Xeon).", "PBEsol relaxation (10 atoms, 640 k-points, 4 steps): 8 s on 16 vCPUs (AMD EPYC).", "PBEsol single point with band energies (10 atoms, 280 k-points, bands at 270 k-points): 11 s on 16 vCPUs (AMD EPYC).", "Together these used 14 vCPU-minutes."]}}